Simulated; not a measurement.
{"material": "amorphous C₅₁H₄₉ at 1.536 g/cm³", "family": "covalent amorphous films", "design": {"base": "C", "second": "H", "second_percent": 49, "third": null, "third_percent": 0, "fourth": null, "fourth_percent": 0, "packing": 68}, "nominal_atomic_percent": {"C": 51.0, "H": 49.0}, "method": "One cell of this glass, which learned potentials quenched from the melt and DFT then relaxed. One cell's values scatter about the glass's. Springs hindered gas molecules from forming while it was hot, and where there is Si they also hinder any O from bonding to C or H. The density is an input. So fast a quench leaves far more dangling bonds than a real film has, and the composition may really crystallise or unmix. VASP then calculated the cells in r²SCAN+rVV10 at one k-point, without spin. A learned potential proposes how the ions follow a strain or a field, and directions in which it slides are pinned. That can leave one cell's modulus a fifth too high. The moduli are Voigt's averages, an upper bound. Neighbours are counted within 0.4 Å of the sum of their covalent radii but not across four-membered rings, and their means are over the atoms other than hydrogen. The mean bond length averages each kind of bond's median, and leaves out bonds to hydrogen. The formation energy is from the elements' crystals and molecules, with no correction. The electrons' responses are plain r²SCAN's. The spectrum is of independent electrons on a finer mesh, with the empty bands raised by HSE06's shift. The index is at 633 nm, from ε∞ in a finite field, with that spectrum's dispersion.", "check_against_measurements": {"summary": "Against measurements on deposited films, at their measured densities, this method's mean error, and its root-mean-square error in a change, were: Young's modulus 15% high and 31% (9 cases, and 4 with no value); index 31% high and 76% (10 cases, and 7 with no value); dielectric constant κ 4% low and 23% (13 cases, and 1 with no value). Over amorphous materials of all sorts, they were 1% high and 2% for 50 bond lengths, and 1% high and 13% for 53 coordination numbers. The index did no better than predicting no change. No formation energy or thermal conductivity was compared.", "properties": {"Young's modulus": {"bar": "missed, with an error in a change of 31%, against a bar of 22% and 143% for predicting no change", "least_change_taken_as_resolved": "37%"}, "dielectric constant κ": {"bar": "missed, with an error in a change of 23%, against a bar of 15% and 40% for predicting no change", "least_change_taken_as_resolved": "27%"}, "mean bond length": {"bar": "missed, with an error in a change of 2.7% among films, against a bar of 2% and 22% for predicting no change", "least_change_taken_as_resolved": "4%"}, "mean coordination number": {"bar": "missed, with an error in a change of 13% (15% among films), against a bar of 10% and 69% for predicting no change", "least_change_taken_as_resolved": "17%"}}, "failed": {"refractive index": "an error in a change of 76%, against a bar of 3.5% and 18% for predicting no change"}}, "atoms_in_the_cell": {"C": 77, "H": 74}, "density_g_per_cm3": 1.536, "youngs_modulus_gpa": 61.785, "mean_coordination": 3.377, "mean_bond_length_angstrom": 1.455, "formation_energy_ev_per_atom": 0.052, "pressure_gpa": 3.867, "bulk_modulus_gpa": 53.082, "shear_modulus_gpa": 23.654, "hse06_gap_between_levels_at_gamma_ev": 0.228, "failures": ["It gave no response to a field. Its gap in r²SCAN is under 0.25 eV, which is too narrow for a finite field."], "structure_from_the_learned_potential": {"cubic_cell_side_angstrom": 10.261, "positions_angstrom": {"C": [[9.382, 6.495, 4.833], [5.735, 0.824, 4.984], [5.009, 6.85, 8.298], [0.262, 5.749, 4.545], [8.225, 8.482, 3.784], [4.998, 4.9, 4.766], [7.56, 3.922, 3.51], [8.574, 3.044, 0.735], [3.717, 4.498, 5.463], [3.589, 2.774, 2.638], [9.949, 7.148, 1.244], [7.903, 7.868, 6.099], [5.209, 4.389, 0.587], [1.96, 9.519, 7.474], [2.453, 0.416, 8.021], [7.282, 1.131, 8.612], [2.771, 9.057, 6.344], [6.071, 5.507, 5.326], [3.585, 0.912, 7.19], [7.596, 3.967, 0.631], [8.892, 7.933, 9.551], [0.727, 8.394, 3.13], [6.207, 1.155, 9.518], [4.858, 8.917, 4.313], [7.474, 0.043, 7.791], [4.74, 8.08, 8.943], [0.186, 3.256, 7.839], [8.912, 7.189, 3.58], [5.367, 0.084, 9.611], [2.969, 5.508, 9.152], [6.873, 7.976, 7.134], [8.575, 6.656, 5.948], [6.054, 2.005, 5.794], [2.935, 5.338, 0.416], [2.773, 2.18, 9.707], [4.273, 5.691, 8.47], [0.867, 0.49, 9.924], [2.654, 4.918, 3.252], [6.326, 4.059, 1.343], [7.548, 8.139, 1.373], [1.778, 5.739, 1.095], [6.567, 5.565, 6.735], [8.122, 5.512, 6.756], [4.801, 10.089, 5.227], [6.417, 9.803, 2.891], [8.861, 7.788, 0.667], [5.545, 9.198, 8.79], [3.976, 4.719, 1.136], [0.409, 5.81, 3.083], [3.839, 4.318, 2.591], [2.23, 8.397, 3.003], [3.803, 10.124, 6.182], [2.003, 6.573, 8.627], [1.17, 1.522, 4.923], [1.321, 5.234, 5.287], [7.759, 4.987, 9.823], [6.154, 6.837, 7.414], [2.965, 8.534, 1.675], [6.617, 9.194, 7.843], [0.706, 6.529, 0.479], [2.51, 4.864, 4.654], [1.672, 5.459, 2.469], [7.481, 8.949, 2.653], [6.546, 0.758, 3.732], [8.459, 1.752, 1.333], [4.993, 9.393, 2.822], [7.93, 8.84, 5.087], [5.108, 4.536, 3.37], [4.467, 8.326, 1.888], [9.946, 7.471, 8.786], [0.741, 6.792, 9.37], [6.293, 4.178, 2.767], [10.147, 7.178, 2.699], [9.453, 0.868, 1.44], [0.588, 1.131, 1.023], [10.209, 2.192, 4.346], [2.039, 1.02, 9.193]], "H": [[9.642, 2.952, 7.174], [7.591, 0.992, 3.934], [7.031, 7.181, 1.542], [2.589, 4.548, 8.786], [3.638, 4.992, 6.428], [5.716, 8.286, 4.554], [8.072, 8.426, 9.076], [6.054, 2.021, 10.146], [3.621, 2.415, 3.666], [1.294, 0.736, 1.76], [0.306, 9.264, 2.636], [0.757, 2.206, 0.984], [2.166, 8.878, 5.446], [8.02, 3.007, 3.158], [1.932, 2.257, 5.175], [4.474, 1.089, 7.797], [4.005, 8.269, 4.426], [5.646, 2.012, 6.793], [0.943, 9.663, 10.033], [7.371, 9.734, 5.29], [3.341, 1.885, 6.733], [0.118, 2.683, 8.755], [7.961, 1.971, 8.569], [2.612, 2.539, 2.226], [6.2, 4.699, 7.279], [4.641, 4.805, 7.985], [6.772, 5.915, 4.612], [2.109, 2.983, 10.034], [8.462, 5.57, 7.78], [1.818, 6.396, 7.57], [8.81, 5.185, 9.637], [1.613, 0.821, 4.215], [7.142, 2.096, 5.889], [4.641, 7.327, 2.308], [0.513, 8.542, 4.195], [4.363, 2.258, 2.071], [6.947, 8.66, 0.633], [4.366, 0.026, 2.726], [9.782, 2.912, 5.043], [6.198, 1.609, 3.117], [0.094, 4.316, 8.066], [4.99, 8.348, 0.943], [9.937, 7.632, 7.716], [3.923, 8.157, 9.637], [9.486, 3.27, 0.193], [3.239, 8.072, 6.528], [8.178, 6.518, 3.103], [3.73, 3.418, 5.664], [7.251, 5.922, 10.032], [0.176, 2.732, 3.426], [0.929, 0.968, 5.83], [4.542, 0.09, 0.05], [9.931, 5.116, 2.637], [2.509, 7.539, 8.643], [10.236, 0.6, 9.288], [1.139, 3.054, 7.357], [5.736, 2.916, 5.284], [9.45, 1.451, 4.106], [1.261, 5.183, 6.362], [7.416, 3.837, 4.575], [2.597, 7.831, 0.938], [7.321, 4.582, 8.912], [8.485, 4.58, 6.33], [3.479, 2.585, 8.985], [9.206, 10.147, 1.809], [1.081, 9.02, 7.836], [2.804, 9.538, 1.267], [2.609, 7.51, 3.515], [8.335, 0.019, 7.132], [5.337, 4.45, 9.782], [2.542, 9.253, 3.6], [8.302, 4.695, 3.341], [7.469, 1.442, 1.627], [3.348, 1.92, 0.338]]}}, "structure_relaxed_by_dft": {"cubic_cell_side_angstrom": 10.261, "positions_angstrom": {"C": [[9.428, 6.516, 4.874], [5.728, 0.69, 5.087], [4.977, 7.043, 8.229], [0.295, 5.764, 4.592], [8.251, 8.505, 3.793], [5.002, 4.863, 4.797], [7.575, 3.884, 3.594], [8.641, 3.094, 0.865], [3.733, 4.41, 5.485], [3.617, 2.766, 2.562], [9.911, 7.089, 1.266], [7.978, 7.918, 6.11], [5.286, 4.535, 0.618], [1.83, 9.44, 7.456], [2.364, 0.317, 8.029], [7.478, 1.217, 8.64], [2.615, 8.981, 6.288], [6.043, 5.534, 5.347], [3.52, 0.784, 7.198], [7.653, 4.008, 0.678], [8.81, 7.846, 9.579], [0.722, 8.395, 3.082], [6.348, 1.309, 9.462], [4.853, 8.822, 4.289], [7.662, 0.104, 7.835], [4.692, 8.327, 8.773], [0.19, 3.225, 7.801], [8.918, 7.182, 3.613], [5.434, 0.281, 9.5], [2.982, 5.6, 9.162], [6.93, 8.08, 7.12], [8.597, 6.689, 5.981], [6.006, 1.908, 5.878], [2.97, 5.392, 0.426], [2.646, 2.19, 9.633], [4.277, 5.872, 8.468], [0.816, 0.409, 9.98], [2.673, 4.891, 3.27], [6.385, 4.124, 1.374], [7.495, 8.054, 1.41], [1.786, 5.733, 1.112], [6.545, 5.655, 6.757], [8.084, 5.558, 6.782], [4.77, 9.956, 5.267], [6.407, 9.78, 2.892], [8.804, 7.71, 0.696], [5.596, 9.388, 8.691], [4.023, 4.791, 1.145], [0.425, 5.799, 3.116], [3.864, 4.313, 2.589], [2.228, 8.394, 2.944], [3.751, 9.967, 6.21], [1.959, 6.607, 8.646], [1.194, 1.493, 4.891], [1.353, 5.214, 5.326], [7.825, 4.883, 9.75], [6.157, 6.972, 7.392], [2.95, 8.56, 1.612], [6.72, 9.326, 7.809], [0.678, 6.488, 0.499], [2.527, 4.823, 4.68], [1.691, 5.448, 2.489], [7.462, 8.921, 2.661], [6.533, 0.684, 3.812], [8.472, 1.801, 1.439], [4.971, 9.366, 2.814], [8.065, 8.913, 5.098], [5.124, 4.51, 3.399], [4.452, 8.35, 1.811], [9.881, 7.421, 8.814], [0.692, 6.756, 9.39], [6.326, 4.169, 2.816], [10.145, 7.155, 2.715], [9.429, 0.863, 1.498], [0.572, 1.082, 1.075], [0.007, 2.233, 4.317], [1.968, 0.951, 9.195]], "H": [[9.662, 3.042, 7.074], [7.577, 0.949, 3.996], [6.992, 7.089, 1.605], [2.656, 4.622, 8.78], [3.651, 4.837, 6.485], [5.737, 8.212, 4.508], [7.963, 8.306, 9.113], [6.199, 2.183, 10.086], [3.669, 2.357, 3.575], [1.276, 0.685, 1.818], [0.288, 9.239, 2.547], [0.772, 2.153, 1.018], [2.001, 9.003, 5.374], [8.033, 2.965, 3.244], [1.986, 2.19, 5.171], [4.398, 0.961, 7.828], [4.019, 8.142, 4.392], [5.528, 1.974, 6.846], [0.916, 9.585, 10.12], [7.595, 9.849, 5.342], [3.308, 1.75, 6.715], [0.038, 2.581, 8.662], [8.214, 2.012, 8.651], [2.629, 2.547, 2.157], [6.172, 4.818, 7.347], [4.706, 4.978, 8.046], [6.726, 5.961, 4.62], [1.937, 2.992, 9.877], [8.427, 5.622, 7.808], [1.786, 6.417, 7.586], [8.883, 5.082, 9.587], [1.617, 0.791, 4.165], [7.09, 1.988, 6.05], [4.643, 7.328, 2.168], [0.518, 8.597, 4.142], [4.392, 2.29, 1.951], [6.888, 8.558, 0.659], [4.344, 0.007, 2.746], [9.868, 2.962, 5.024], [6.133, 1.553, 3.25], [0.159, 4.269, 8.118], [4.961, 8.443, 0.857], [9.874, 7.591, 7.744], [3.849, 8.452, 9.439], [9.562, 3.281, 0.318], [2.941, 7.925, 6.359], [8.179, 6.501, 3.148], [3.744, 3.315, 5.6], [7.282, 5.827, 9.803], [0.267, 2.78, 3.405], [0.916, 0.926, 5.784], [4.577, 0.322, 10.167], [9.944, 5.084, 2.693], [2.406, 7.609, 8.655], [10.157, 0.506, 9.377], [1.154, 2.996, 7.347], [5.746, 2.792, 5.286], [9.475, 1.532, 4.055], [1.309, 5.158, 6.405], [7.372, 3.791, 4.656], [2.578, 7.882, 0.849], [7.45, 4.333, 8.879], [8.424, 4.609, 6.365], [3.349, 2.566, 8.888], [9.135, 10.126, 1.793], [0.914, 8.973, 7.783], [2.793, 9.578, 1.229], [2.606, 7.495, 3.437], [8.565, 0.023, 7.234], [5.441, 4.703, 9.825], [2.561, 9.235, 3.56], [8.342, 4.647, 3.484], [7.461, 1.514, 1.705], [3.217, 2.042, 0.298]]}}, "run_times": ["melt and quenches on learned NEPs in LAMMPS, and an anneal on PET-MAD-S 1.6, 6 runs (151 atoms): 5,554 to 8,359 s each on 4 vCPUs (AMD EPYC, Intel Xeon).", "r²SCAN+rVV10 relaxation in VASP, 5 runs (151 atoms): 821 to 4,385 s each on 16 vCPUs (AMD EPYC, Intel Xeon).", "r²SCAN response to a field in VASP, with no result, 3 runs: 93 to 496 s each on 16 vCPUs (AMD EPYC, Intel Xeon).", "r²SCAN+rVV10 elastic constants in VASP, 5 runs (151 atoms): 1,121 to 4,641 s each on 16 vCPUs (AMD EPYC, Intel Xeon).", "HSE06 levels in VASP, 4 runs (151 atoms): 91 to 674 s each on 16 vCPUs (AMD EPYC, Intel Xeon).", "r²SCAN optical spectrum in VASP, 4 runs (151 atoms): 433 to 2,294 s each on 16 vCPUs (AMD EPYC, Intel Xeon).", "r²SCAN response to a field in VASP (151 atoms): 1,604 s on 16 vCPUs (AMD EPYC).", "r²SCAN+rVV10 force constants in VASP (151 atoms): 786 s on 16 vCPUs (AMD EPYC)."]}